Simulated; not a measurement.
{"formula": "Na5Nd4Si4O16F", "space_group": "I-4", "property": "point defect", "of": {"defect": "Zr on Nd's site"}, "method": {"name": "HSE06 supercell at one k-point, with the atoms held where r²SCAN left them after a search in PBEsol, and corrected for its size", "program": "VASP 6.6.1, with our DFT code for the band gap and the permittivities, and pydefect 0.10.1 for the correction"}, "notes": ["Charges from +1 to −1 were calculated, in a supercell of 90 atoms whose images lie 11.8 Å apart. There, at one mean-value k-point, away from Γ, VASP relaxed twelve defect structures with PBEsol, and then, with r²SCAN, the best at each charge that the defect held. A relaxation stops, often at its first step in the second functional, once it is predicted to gain under 4 meV more in the first or 8 meV in the second, and that gain is counted. One that runs out of steps may have up to 50 meV left. The size correction (after Kumagai and Oba) uses a static permittivity of 10.3 to 16.3 by axis.", "Where Zr has a partly filled d or f shell, its levels are less sure, since its structures and spins come from semilocal functionals, and a hybrid too can misplace such a shell.", "Only the nearest neighbours are listed, so longer bonds may be left out.", "The remaining notes are on the crystal's structure and ground state.", "Nd is calculated as trivalent, with its 4f electrons held in the core, so their moment and levels are left out. Its PAW file is pslibrary's, regenerated with an added f projector that was set by agreement with VASP.", "The gap in r²SCAN is usually too narrow, but the 4f levels that are left out, above all Pr's and Tb's, can really lie inside a wide gap, and make the real one narrower still."], "caution": "Some of these results are doubtful; see the notes after them.", "values": {"host_band_gap_eV": 6.32, "stable_charges": [1, 0], "transition_levels": [{"charges": "+1/0", "above_valence_band_eV": 5.22, "below_conduction_band_eV": 1.1}]}, "structure": {"cell": {"a": 11.922, "c": 5.483}, "sites": [["Na", "2a", 0, 0, 0], ["Na", "8g", 0.0887, 0.3944, 0.4849], ["Nd", "8g", 0.1171, 0.8159, 0.4788], ["Si", "8g", 0.1016, 0.2476, 0.9905], ["O", "8g", 0.0362, 0.2155, 0.7396], ["O", "8g", 0.0464, 0.184, 0.2231], ["O", "8g", 0.106, 0.3835, 0.0293], ["O", "8g", 0.2021, 0.7697, 0.0532], ["F", "2b", 0, 0, 0.5]], "relaxed_in": "r²SCAN", "starting_structure": "a calculated one from the Materials Project"}, "ground_state": {"method": "r²SCAN", "program": "our DFT code", "energy_above_hull_meV_per_atom": 0, "magnetic_order_without_4f_moments": "none"}, "notes_on_the_results": {"notes": ["VASP then ran HSE06 on three of the defect's structures and on the perfect cell, with the atoms held. Those are the states that were stable in r²SCAN or might become so, with any other spin that lay lowest in PBEsol but that neither of the two could hold, and the hybrid hasn't tested any other charge. The valence-band top is the perfect cell's highest level, moved by r²SCAN's step from its k-point to the true top, and the gap of 6.3 eV is HSE06's by our DFT code. The 4f electrons of Nd are held in the core, so any band edge, level or trapping that they would bring is left out.", "As the Fermi level rises through the gap, the defect's charge goes from +1 to 0. (+1/0) lies 5.22 eV above the valence-band top and 1.10 eV below the conduction-band bottom. No negative state was found to be stable in the gap.", "Counting from the valence-band top, the study from r²SCAN's energies, in the same gap, has (+1/0) at 5.30 eV.", "At a charge of +1, it has 7 O at 2.17 to 2.50 Å and 1 F at 2.56 Å, where Nd had 7 O at 2.35 to 2.60 Å and 1 F at 2.60 Å. At a charge of 0, with one unpaired electron and 95% of the atoms' spin on one Zr, it has 7 O at 2.28 to 2.51 Å and 1 F at 2.46 Å, where Nd had 7 O at 2.35 to 2.60 Å and 1 F at 2.60 Å.", "In HSE06 some of the charge is in a band at a charge of −1, so that state is left out.", "HSE06 often makes so wide a gap too narrow, by a few tenths of an eV or, in the widest, by over 2 eV, so levels may lie further from one edge or both than is given, and one just inside the true gap may be missed."], "on_the_method": {"known_error": "Twenty donors' levels were 0.13 eV from measured ones on average, but the eight deeper than 0.1 eV were 0.3 off and the worst 1.2."}}, "run_times": {"this_property": ["Our DFT code, r²SCAN single point (30 atoms, 24 k-points): 17 s on 4 vCPUs (AMD EPYC).", "Our DFT code, HSE06 single point with band energies (30 atoms, 24 k-points, bands at 1 k-point): 2.0 min on 16 vCPUs (AMD EPYC).", "Our DFT code, r²SCAN single point with band energies (30 atoms, 81 k-points, bands at 4 k-points): 13 s on 16 vCPUs (AMD EPYC).", "Our DFT code, r²SCAN DFPT Γ-point phonons, permittivity and Born charges with their ground state (30 atoms, 24 k-points): 16 min on 16 vCPUs (AMD EPYC).", "pydefect, finite-size charge corrections, 14 runs: 2 to 3 s each on 4 vCPUs (AMD EPYC), summing to 35 s.", "Its runs, timed or not, include those on the perfect crystal, and the semilocal search for the defect's structures."]}}